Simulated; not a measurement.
{"formula": "Hf2TaSe6", "space_group": "C2/m", "property": "Bader charges", "method": {"name": "r²SCAN+rVV10, with Bader's analysis of the density", "program": "our DFT code", "known_error": "In our tests on over 100 crystals, our DFT code's and VASP's mean charges of an element differed by 0.01 e in the median, and by about 0.3 e at most, in perchlorates, where our DFT code's match a calculation with all the electrons."}, "notes": ["Sites are numbered by element in the order of the structure's list, and are given only where an element's atoms differ by 0.05 e or more.", "A Bader charge is not an oxidation state: in a salt it's usually smaller, and in an alloy it also counts how the atoms share the space.", "Our own script averages the atoms' charges, and gives any maximum of the density on a bond between two like atoms of a non-metal or metalloid to those atoms.", "Electrons between the atoms, as in an electride, count as an atom's unless the density has a maximum there.", "The values leave out spin–orbit coupling."], "structure": {"cell": {"a": 16.52, "b": 3.651, "c": 7.653, "beta": 106.65}, "sites": [["Hf", "4i", 0.3347, 0, 0.6682], ["Ta", "2a", 0, 0, 0], ["Se", "4i", 0.1636, 0, 0.0773], ["Se", "4i", 0.1662, 0, 0.5836], ["Se", "4i", 0.5026, 0, 0.7573]], "relaxed_in": "r²SCAN+rVV10", "starting_structure": "a calculated one from the Alexandria database"}, "values": {"mean_charges_e": {"Hf": 2.03, "Ta": 1.82, "Se": -0.98}, "charges_of_unlike_sites_e": {"Se1": -0.98, "Se2": -1.04, "Se3": -0.92}, "mean_basin_volumes_Å3": {"Hf": 12.9, "Ta": 13.7, "Se": 30.3}}, "ground_state": {"method": "r²SCAN+rVV10", "program": "our DFT code", "energy_above_hull_meV_per_atom": 45, "magnetic_order": "none"}, "run_times": {"this_property": ["Our DFT code, r²SCAN+rVV10 single point with Bader charges (9 atoms, 441 k-points): 20 s on 16 vCPUs (AMD EPYC)."]}}